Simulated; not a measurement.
{"material": "amorphous SiO₂/largely crystalline HfO₂ with an oxide layer of 75% Ca and 25% Sc", "family": "dipole layers between amorphous silica and largely crystalline hafnia", "design": {"dopant": "Ca", "codopant": "Sc", "share": 25}, "added_cations_1e14_per_cm2": {"Ca": 5.44, "Sc": 1.81}, "method": "Learned potentials made this structure. NEP89 quenched the two films, and PET-MAD relaxed them, and then, with every mass set to 25 u, melted the middle of the stack at 5000 K, held it at 3200 K for 4.5 ps, cooled it to 1400 K in 9 ps and then to 100 K, and relaxed it. r²SCAN at 500 eV (PAW, Γ point, dipole correction) then relaxed it for up to 12 steps, towards 0.12 eV/Å. Atoms tagged 0 stayed where the potentials put them, and those tagged 2 moved as one body. The undoped stacks' and crystalline oxides' values were calculated beforehand in the DFT code, with the same PAW files. A threshold shift is the vacuum step of a blank, which is the same stack with a layer of HfO₂, less this stack's.", "check_against_measurements": "This method missed its check: for six elements, differences between mean shifts were 0.32 V off, where 0.25 was allowed and predicting no change gives 0.44. That supports a large change's direction, and not its size. The other quantities are unchecked. No measured shift was compared for Ca. Measured with Sc alone, in other stacks: −0.05 V for a whole film of its oxide, with fixed charge taken out (Adachi et al., ECS Transactions 11(4), 157, 2007).", "limits": "There is no silicon channel, gate metal or fixed charge, and the layer was put at the interface by hand. The potentials have no explicit long-range electrostatics. PET-MAD's energies favour large dipoles more than r²SCAN's do, so it probably exaggerates differences between layers. The slab's free faces can set its gap. The melt's height is fixed by an assumed volume for each oxide, which the added thickness mostly repeats.", "note": "This is one small glass. Its step scatters from glass to glass by 0.6 to 1.2 V, depending on the layer, so only the mean of many is a prediction. A state's shares are as the DFT code divides it among the atoms, and another division would give other shares.", "zero_of_the_shifts": "The blank only adds HfO₂ to HfO₂, which should shift nothing, yet its vacuum step lies 0.26 ± 0.05 V from that of the stack with no layer, for an unknown cause. So the zero of these shifts is unsure by about that much, and those from the blank were mostly more negative than the measured ones.", "threshold_shift_of_all_cells_V": {"mean": -0.64, "standard_error": 0.078, "cells": 128, "mean_from_the_stack_with_no_layer": -0.376}, "r2SCAN": {"vacuum_step_hafnia_less_silica_eV": -1.308, "slab_gap_eV": 4.065, "highest_filled_state_shares": {"Si": 0.03, "O": 0.95, "Hf": 0.01, "Ca": 0.01, "Sc": 0.0}, "lowest_empty_state_shares": {"Si": 0.0, "O": 0.4, "Hf": 0.6, "Ca": 0.0, "Sc": 0.0}, "threshold_shift_V": -0.171, "largest_force_left_eV_per_angstrom": 0.086, "dopants": {"Ca": {"effective_coordination_number": 4.76, "oxygen_bond_angstrom": 2.355, "share_of_its_oxygens_on_Si": 0.45, "share_of_its_oxygens_on_Hf": 0.64}, "Sc": {"effective_coordination_number": 5.18, "oxygen_bond_angstrom": 2.08, "share_of_its_oxygens_on_Si": 0.42, "share_of_its_oxygens_on_Hf": 0.67}}, "Si_O_Si_bridges": 43, "oxygens_on_one_Si": 10, "O_O_bonds": 0}, "structure_from_the_learned_potentials": {"cell_angstrom": [10.5, 10.5, 29.0], "elements": "Si O Si O O O O O O Si O O Si O O O Si O O O Si O O O Si O O O O O Si O Si Si Si Si Si Si O O O O O Si Si O O O Si O O Si O Si Si O O Si O Si O O O O Si O O O O O Si O O Hf O O O O O O O O Hf Hf O Hf O O Hf O O O O O O O O O Hf Hf Hf Hf Hf Hf Hf O Hf O O O O O Hf Hf Hf Hf O O O Hf O O O Hf O O O Hf O O O O O Hf Hf O O O O Hf O Hf O O Ca O Ca O Ca Ca O O Ca Ca O Sc O Sc O O O", "tags": "00101001100001000111111100000101000011100011011011010110011001000110111021122122111211212121211222121211122111121121221122221122221212211212122111111111111111111", "positions_angstrom": [[4.132, 8.754, 6.136], [2.688, 8.373, 5.434], [0.774, 10.394, 15.074], [7.721, 10.191, 6.497], [10.404, 7.761, 11.638], [3.812, 10.216, 6.744], [1.936, 1.716, 6.254], [4.07, 3.033, 10.361], [3.234, 9.435, 12.665], [5.612, 3.394, 6.848], [0.353, 2.418, 8.344], [10.269, 0.332, 6.85], [8.254, 7.881, 8.671], [9.081, 2.615, 10.543], [8.756, 3.938, 8.106], [3.432, 5.638, 8.554], [9.342, 2.672, 8.937], [2.474, 1.15, 11.33], [3.982, 7.648, 14.628], [6.611, 3.236, 10.893], [3.558, 7.932, 13.106], [5.441, 5.577, 10.291], [7.953, 1.631, 12.66], [2.183, 7.026, 12.821], [0.407, 1.832, 6.806], [3.043, 1.366, 8.523], [9.001, 9.326, 8.654], [4.945, 4.82, 6.424], [0.233, 7.231, 5.755], [1.523, 6.253, 10.302], [9.237, 6.753, 6.194], [3.648, 7.694, 10.004], [8.638, 3.799, 6.479], [2.546, 6.866, 9.179], [3.883, 5.871, 6.999], [1.753, 7.31, 6.281], [0.978, 6.579, 11.801], [9.417, 5.811, 13.659], [4.614, 0.291, 10.24], [9.83, 2.774, 5.978], [2.514, 5.866, 6.104], [5.71, 3.415, 8.452], [1.431, 9.09, 15.816], [2.682, 0.49, 12.86], [7.04, 8.724, 6.278], [5.6, 4.178, 14.406], [1.154, 0.205, 13.503], [8.46, 1.379, 8.459], [5.424, 3.89, 9.996], [7.093, 0.577, 10.455], [4.424, 7.41, 7.024], [8.774, 7.792, 11.683], [5.634, 8.903, 5.474], [5.045, 7.165, 10.66], [7.617, 1.963, 11.132], [9.16, 6.843, 7.817], [8.917, 5.226, 5.766], [3.531, 1.482, 10.105], [8.247, 7.356, 10.194], [3.354, 1.25, 6.955], [6.888, 8.104, 7.799], [0.166, 5.365, 12.587], [7.098, 3.296, 6.182], [4.581, 2.198, 6.443], [8.854, 0.055, 7.609], [3.445, 1.426, 13.876], [8.404, 2.078, 15.173], [1.863, 7.658, 7.901], [8.702, 4.478, 14.203], [8.269, 6.577, 12.71], [5.879, 10.102, 10.987], [8.114, 7.74, 5.531], [9.163, 1.588, 23.512], [6.666, 1.434, 18.158], [10.479, 4.951, 19.432], [6.354, 1.586, 23.562], [9.164, 5.091, 23.509], [8.25, 8.607, 19.979], [1.424, 3.337, 21.75], [3.919, 8.587, 23.513], [2.707, 5.154, 19.699], [10.471, 1.586, 19.652], [1.618, 8.733, 18.008], [10.458, 10.335, 23.139], [8.572, 6.988, 17.916], [4.005, 3.41, 19.463], [3.914, 1.593, 23.508], [2.84, 3.146, 17.88], [7.791, 1.588, 22.039], [5.772, 2.42, 16.616], [3.955, 6.836, 21.553], [3.06, 8.627, 19.838], [9.17, 8.589, 23.512], [5.246, 1.84, 19.537], [0.77, 6.808, 17.805], [3.911, 5.091, 23.513], [6.353, 5.086, 23.563], [3.949, 3.344, 21.553], [6.928, 5.894, 18.295], [5.208, 6.837, 23.139], [7.046, 3.627, 15.542], [2.542, 5.088, 22.037], [9.323, 3.262, 19.396], [9.746, 6.904, 19.472], [4.007, 6.815, 19.272], [6.674, 3.338, 21.749], [10.461, 6.837, 23.134], [2.021, 4.806, 15.985], [8.251, 0.189, 17.666], [7.956, 5.046, 19.85], [5.18, 4.955, 19.001], [9.2, 3.336, 21.555], [1.416, 4.74, 17.827], [9.51, 1.449, 16.63], [7.791, 5.088, 22.038], [4.096, 0.021, 19.451], [9.203, 10.336, 21.555], [1.104, 5.088, 23.56], [0.984, 1.334, 15.877], [9.348, 10.253, 19.462], [1.104, 1.586, 23.566], [6.36, 8.589, 23.564], [6.677, 10.336, 21.747], [5.203, 3.338, 23.137], [10.004, 6.815, 14.747], [6.906, 8.723, 15.065], [6.679, 6.839, 21.752], [5.211, 10.336, 23.137], [1.427, 10.338, 21.75], [3.954, 10.334, 21.556], [7.926, 1.531, 19.914], [9.204, 6.839, 21.552], [0.204, 10.341, 17.839], [2.546, 8.589, 22.039], [2.54, 1.588, 22.039], [2.756, 1.58, 19.947], [5.734, 7.447, 18.537], [1.43, 6.839, 21.745], [3.244, 7.446, 17.54], [10.454, 3.336, 23.139], [0.312, 8.632, 19.621], [7.795, 8.588, 22.04], [1.11, 8.586, 23.562], [5.559, 10.221, 18.146], [8.875, 8.291, 16.075], [6.887, 5.454, 16.383], [5.022, 8.736, 16.483], [8.144, 2.941, 17.697], [6.12, 6.448, 14.171], [3.729, 3.06, 15.356], [4.767, 7.138, 12.285], [5.971, 8.507, 10.476], [9.75, 2.612, 13.366], [1.776, 6.852, 15.298], [8.353, 9.172, 12.308], [7.448, 10.186, 13.681], [2.846, 10.426, 17.91], [1.513, 1.498, 18.257], [5.835, 10.159, 12.585], [0.16, 3.085, 17.629], [9.63, 10.277, 15.151]]}, "structure_after_r2SCAN": {"cell_angstrom": [10.5, 10.5, 29.0], "elements": "Si O Si O O O O O O Si O O Si O O O Si O O O Si O O O Si O O O O O Si O Si Si Si Si Si Si O O O O O Si Si O O O Si O O Si O Si Si O O Si O Si O O O O Si O O O O O Si O O Hf O O O O O O O O Hf Hf O Hf O O Hf O O O O O O O O O Hf Hf Hf Hf Hf Hf Hf O Hf O O O O O Hf Hf Hf Hf O O O Hf O O O Hf O O O Hf O O O O O Hf Hf O O O O Hf O Hf O O Ca O Ca O Ca Ca O O Ca Ca O Sc O Sc O O O", "tags": "00101001100001000111111100000101000011100011011011010110011001000110111021122122111211212121211222121211122111121121221122221122221212211212122111111111111111111", "positions_angstrom": [[4.132, 8.754, 6.136], [2.688, 8.373, 5.434], [0.643, 10.583, 14.858], [7.721, 10.191, 6.497], [10.397, 7.808, 11.575], [3.812, 10.216, 6.744], [1.936, 1.716, 6.254], [4.057, 3.117, 10.339], [3.159, 9.554, 12.533], [5.612, 3.394, 6.848], [0.353, 2.418, 8.344], [10.269, 0.332, 6.85], [8.254, 7.881, 8.671], [9.078, 2.651, 10.532], [8.756, 3.938, 8.106], [3.432, 5.638, 8.554], [9.342, 2.672, 8.937], [2.405, 1.266, 11.224], [3.971, 7.84, 14.514], [6.609, 3.307, 10.874], [3.538, 8.071, 12.99], [5.458, 5.647, 10.233], [7.946, 1.671, 12.593], [2.178, 7.13, 12.75], [0.407, 1.832, 6.806], [3.043, 1.366, 8.523], [9.001, 9.326, 8.654], [4.945, 4.82, 6.424], [0.233, 7.231, 5.755], [1.53, 6.253, 10.286], [9.237, 6.753, 6.194], [3.646, 7.743, 9.943], [8.638, 3.799, 6.479], [2.546, 6.866, 9.179], [3.883, 5.871, 6.999], [1.753, 7.31, 6.281], [0.973, 6.634, 11.761], [9.443, 5.838, 13.598], [4.597, 0.38, 10.26], [9.83, 2.774, 5.978], [2.514, 5.866, 6.104], [5.71, 3.415, 8.452], [1.317, 9.31, 15.62], [2.602, 0.604, 12.732], [7.04, 8.724, 6.278], [5.544, 4.356, 14.183], [1.042, 0.345, 13.289], [8.46, 1.379, 8.459], [5.422, 3.956, 9.974], [7.07, 0.641, 10.409], [4.424, 7.41, 7.024], [8.769, 7.83, 11.648], [5.634, 8.903, 5.474], [5.055, 7.24, 10.587], [7.594, 2.021, 11.085], [9.16, 6.843, 7.817], [8.917, 5.226, 5.766], [3.527, 1.567, 10.076], [8.212, 7.35, 10.185], [3.354, 1.25, 6.955], [6.888, 8.104, 7.799], [0.181, 5.404, 12.526], [7.098, 3.296, 6.182], [4.581, 2.198, 6.443], [8.854, 0.055, 7.609], [3.343, 1.535, 13.767], [8.172, 2.119, 15.021], [1.863, 7.658, 7.901], [8.762, 4.488, 14.138], [8.282, 6.611, 12.678], [5.869, 10.167, 10.96], [8.114, 7.74, 5.531], [9.084, 1.849, 23.266], [6.565, 1.669, 17.959], [10.408, 5.191, 19.211], [6.275, 1.847, 23.317], [9.085, 5.352, 23.264], [8.15, 8.859, 19.735], [1.345, 3.598, 21.505], [3.84, 8.848, 23.268], [2.63, 5.39, 19.463], [10.378, 1.834, 19.4], [1.532, 8.982, 17.802], [10.379, 10.596, 22.893], [8.479, 7.208, 17.705], [3.922, 3.651, 19.218], [3.835, 1.854, 23.262], [2.749, 3.373, 17.644], [7.712, 1.849, 21.794], [5.643, 2.683, 16.461], [3.876, 7.097, 21.308], [2.97, 8.876, 19.594], [9.091, 8.85, 23.267], [5.15, 2.078, 19.327], [0.68, 7.059, 17.584], [3.832, 5.352, 23.268], [6.274, 5.347, 23.318], [3.87, 3.605, 21.308], [6.841, 6.11, 18.052], [5.129, 7.098, 22.893], [6.958, 3.794, 15.333], [2.464, 5.35, 21.792], [9.241, 3.516, 19.161], [9.67, 7.138, 19.239], [3.928, 7.048, 19.042], [6.595, 3.599, 21.504], [10.382, 7.098, 22.889], [1.984, 5.026, 15.784], [8.138, 0.406, 17.474], [7.876, 5.288, 19.61], [5.095, 5.189, 18.754], [9.121, 3.597, 21.31], [1.335, 4.965, 17.6], [9.38, 1.663, 16.445], [7.712, 5.349, 21.793], [3.99, 0.272, 19.213], [9.124, 10.597, 21.309], [1.025, 5.349, 23.315], [0.798, 1.575, 15.572], [9.254, 10.481, 19.229], [1.025, 1.848, 23.321], [6.281, 8.85, 23.319], [6.598, 10.598, 21.501], [5.124, 3.599, 22.891], [10.021, 6.872, 14.658], [6.907, 8.826, 14.958], [6.6, 7.1, 21.507], [5.132, 10.597, 22.892], [1.348, 10.599, 21.505], [3.875, 10.595, 21.31], [7.839, 1.798, 19.682], [9.125, 7.1, 21.307], [0.102, 10.582, 17.592], [2.467, 8.85, 21.794], [2.461, 1.849, 21.794], [2.658, 1.836, 19.702], [5.654, 7.668, 18.307], [1.351, 7.1, 21.499], [3.153, 7.671, 17.323], [10.375, 3.597, 22.894], [0.219, 8.884, 19.394], [7.716, 8.849, 21.795], [1.031, 8.847, 23.316], [5.459, 10.465, 17.931], [8.91, 8.408, 15.882], [6.832, 5.651, 16.146], [5.034, 8.923, 16.315], [8.062, 3.168, 17.466], [6.11, 6.66, 14.057], [3.653, 3.27, 15.15], [4.744, 7.251, 12.199], [5.96, 8.593, 10.401], [9.782, 2.6, 13.258], [1.786, 7.085, 15.18], [8.33, 9.213, 12.24], [7.472, 10.293, 13.624], [2.742, 10.682, 17.673], [1.417, 1.75, 18.023], [5.818, 10.198, 12.554], [0.071, 3.335, 17.388], [9.509, 10.429, 14.914]]}, "run_times": ["melt and quench of 2 cells with the learned potential PET-MAD, 64 runs (161 atoms): 2,062 to 7,058 s each on 4 vCPUs (AMD EPYC, Intel Xeon).", "r²SCAN relaxation, 128 runs (161 atoms): 92 to 856 s each on 16 vCPUs (AMD EPYC, Intel Xeon).", "HSE06 single point, 4 runs (161 atoms): 427 to 442 s each on 16 vCPUs (AMD EPYC)."]}